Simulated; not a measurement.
{"formula": "La4IrPtAu2", "space_group": "P2/m", "property": "orbital make-up of the electronic states", "method": {"name": "r²SCAN, with Löwdin's projections of the states", "program": "our DFT code", "known_error": "In our tests on 61 crystals, our DFT code and VASP agreed within 0.05 eV on a centre and 1 point on a share nine times in ten, but another choice of orbitals often changes a share by 10 to 60% of itself, and typically moves a centre by 0.1 eV, or by 0.3 for an early metal's d and 0.7 for a metal's p."}, "notes": ["Our DFT code projects the states on free atoms' orbitals, made orthogonal by Löwdin's method, and our own script averages over energy, so counts and shares are approximate.", "A shell's centre is the mean energy of the middle 80% of its filled states, over all its element's atoms, and its marks are the means around their 10% and 90% points. Its count includes its share of the bonds, so a formally empty shell has one too.", "Energies are from the Fermi level, and states are counted down to −12 eV, or −17 for La 5d. A shell may have gaps between its marks, so its centre is a mean and needn't be a level. Weight in a distant band can pull a mark far out, and the centre too.", "Densities of states are of both spins, and are converged to about 5%, except beside narrow peaks and in dips. Those at the Fermi level are averaged over about 0.1 eV, so beside a steep edge they take in its tail.", "The rest of the states lies in shells that aren't named, such as most elements' outer s, or in no orbital, as between the atoms. Most metals' empty p shells aren't projected on, so their neighbours' counts and shares take in part of that weight.", "The d shell of La is wide enough to take in part of the neighbours' states, so its weight in the filled states and at the Fermi level can be too high.", "The f shell of La is empty in the free atom, so its count is mixed in from other states, and its weight in the filled states and at the Fermi level depends much on the projection.", "These states are calculated without spin–orbit coupling, which would split Au 5d, Ir 5d and Pt 5d."], "values": {"filled_shells": {"La 5d": {"electrons_per_atom": 2.0, "centre_eV": -2.68, "lower_mark_eV": -5.0, "upper_mark_eV": -0.4}, "La 4f": {"electrons_per_atom": 0.2, "centre_eV": -2.42, "lower_mark_eV": -4.4, "upper_mark_eV": -0.3}, "Ir 5d": {"electrons_per_atom": 8.1, "centre_eV": -2.6, "lower_mark_eV": -3.2, "upper_mark_eV": -2.3}, "Pt 5d": {"electrons_per_atom": 8.9, "centre_eV": -3.67, "lower_mark_eV": -4.1, "upper_mark_eV": -3.1}, "Au 5d": {"electrons_per_atom": 9.6, "centre_eV": -5.06, "lower_mark_eV": -5.3, "upper_mark_eV": -4.6}}, "states_at_the_fermi_level_per_eV_per_atom": 0.54, "mean_states_per_eV_per_atom_in_ranges_from_the_fermi_level": {"−1.5 to 0 eV": 0.4, "−0.3 to 0 eV": 0.5, "0 to 0.3 eV": 0.64, "0 to 1.5 eV": 1.19}, "shares_at_the_fermi_level_percent": {"La 5d": 53, "La 4f": 7, "Ir 5d": 2, "Pt 5d": 1, "Au 5d": 1, "the rest": 35}, "states_at_the_fermi_level_per_eV_per_atom_of_its_element": {"La 5d": 0.58, "La 4f": 0.078, "Ir 5d": 0.085, "Pt 5d": 0.056, "Au 5d": 0.028}}, "structure": {"cell": {"a": 7.391, "b": 4.272, "c": 7.576, "beta": 109}, "sites": [["La", "2m", 0.2508, 0, 0.7741], ["La", "2n", 0.2348, 0.5, 0.2235], ["Ir", "1a", 0, 0, 0], ["Pt", "1e", 0.5, 0.5, 0], ["Au", "1f", 0, 0.5, 0.5], ["Au", "1g", 0.5, 0, 0.5]], "relaxed_in": "r²SCAN", "starting_structure": "a calculated one from the Alexandria database"}, "ground_state": {"method": "r²SCAN", "program": "our DFT code", "energy_above_hull_meV_per_atom": 32, "magnetic_order": "none"}, "notes_on_the_results": {"notes": ["Within 1.5 eV of the Fermi level the density of states, per eV and atom and averaged over about 0.1 eV, is highest (2.08) at +0.90 eV. Within 1.5 eV of the Fermi level it is lowest (0.11) at the lower end of that range."]}, "run_times": {"this_property": ["Our DFT code, r²SCAN single point with density of states (8 atoms, 200 k-points, 1,350-point k-mesh for the density of states): 35 s on 16 vCPUs (AMD EPYC)."]}}